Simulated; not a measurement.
{"formula": "K2Zn(H2P2O7)2·2H2O", "space_group": "P-1", "property": "point defect", "of": {"defect": "Cl on O's site", "site": ["O", "2i", 0.0487, 0.2084, 0.7657]}, "method": {"name": "r²SCAN supercell at one k-point, searched from several starting structures in PBEsol, relaxed in VASP, given its energies by single points in our DFT code, corrected for its size, and set against HSE06's band edges", "program": "VASP 6.6.1 for the supercells' structures, with our DFT code for their energies, our DFT code for the band edges and the permittivity, and pydefect 0.10.1 for the correction", "known_error": "Twenty donors' levels were 0.15 eV from measured ones on average, but the seven deeper than 0.1 eV were 0.4 off and the worst 1.4; formation energies were 0.5 eV off for Schottky and Frenkel pairs, nearly all in halides, and a like calculation of neutral oxygen vacancies was 0.8 eV off. All those tests but the oxygen vacancies' had VASP's energies for the supercells, and not our DFT code's. The cells weren't relaxed again in our DFT code, which would usually change the energies only slightly."}, "notes": ["The remaining notes are on the crystal's structure and ground state.", "The gap in r²SCAN is typically 20 to 30% too narrow, by our tests."], "caution": "Some of these results are doubtful; see the notes after them.", "values": {"host_band_gap_eV": 7.13, "stable_charges": [1, -1], "transition_levels": [{"charges": "+1/-1", "above_valence_band_eV": 4.17, "below_conduction_band_eV": 2.96}], "formation_energy_with_fermi_level_at_valence_band_top_eV": {"+1": -2.12, "-1": 6.22}, "formation_energy_with_fermi_level_in_mid_gap_eV": 1.44, "growth_for_these_energies": {"favours_the_defect": "most", "chemical_potentials_from_elements_at_0_K_eV": {"Cl": -1.2, "O": -1.86}, "in_equilibrium_with": ["Cl₂ gas at 1000 K and 1 bar", "H₂ gas at 1000 K and 1 bar", "solid K(H₃PO₄)(H₂PO₄) from the Materials Project", "solid KZn₂(HPO₄)(PO₄) from the Materials Project", "solid Zn₂P₂O₇ from the Materials Project", "solid KH₂PO₄ from the Materials Project"]}}, "structure": {"cell": {"a": 6.835, "b": 7.364, "c": 7.549, "alpha": 80.39, "beta": 72.46, "gamma": 82.96}, "sites": [["K", "2i", 0.3898, 0.7611, 0.2008], ["Zn", "1a", 0, 0, 0], ["H", "2i", 0.113, 0.3133, 0.7837], ["H", "2i", 0.1278, 0.1747, 0.642], ["H", "2i", 0.2508, 0.4529, 0.0315], ["H", "2i", 0.4477, 0.2259, 0.4266], ["P", "2i", 0.179, 0.2232, 0.2539], ["P", "2i", 0.2502, 0.6873, 0.7409], ["O", "2i", 0.0487, 0.2084, 0.7657], ["O", "2i", 0.0626, 0.7345, 0.6484], ["O", "2i", 0.2079, 0.1046, 0.1027], ["O", "2i", 0.2432, 0.8242, 0.8697], ["O", "2i", 0.2417, 0.488, 0.8317], ["O", "2i", 0.2661, 0.1433, 0.413], ["O", "2i", 0.2671, 0.4153, 0.1639], ["O", "2i", 0.4343, 0.7099, 0.5591]], "relaxed_in": "r²SCAN", "starting_structure": "a measured one from the Crystallography Open Database"}, "ground_state": {"method": "r²SCAN", "program": "our DFT code", "energy_above_hull_meV_per_atom": 0, "magnetic_order": "none"}, "notes_on_the_results": {"notes": ["Charges from +1 to −1 were calculated, in a supercell of 93 atoms whose images lie 9.6 Å apart. There, at one mean-value k-point, away from Γ, VASP relaxed 13 defect structures with PBEsol, and then, with r²SCAN, the best at each charge that the defect held. A relaxation stops, often at its first step in the second functional, once it is predicted to gain under 4 meV more in the first or 8 meV in the second, and that gain is counted. One that runs out of steps may have up to 50 meV left. The size correction (after Kumagai and Oba) uses a static permittivity of 5.1 to 6.6 by axis. Of three sites it is on the one that is lowest at a charge of +1, by 0.81 and 0.91 eV in PBEsol. Its other charges were started only there, and on another site its levels may differ. Of the eight sites that O has, only three were calculated.", "Aligned by the mean electrostatic potential, HSE06's valence-band top lies 0.93 eV below r²SCAN's, and its conduction-band bottom 0.36 eV above r²SCAN's, whose gap is 5.84 eV with the supercell's settings. Unless it is said below, a deep level stays put while those edges move, so its depth changes by that edge's shift.", "The formation energies and levels are from single points in our DFT code with r²SCAN, at the same k-point, on the structures that VASP relaxed: the perfect cell's and the defect's at charges of +1, 0 and −1. The elements' energies are our DFT code's too, as the chemical potentials are. The structures, the spins and the orbitals that decide which states count are VASP's. So are r²SCAN's own gap and band edges above.", "The level (+1/−1) takes more than one electron at once (negative U), and there the charge 0 lies 2.07 eV higher.", "At a charge of +1, it has 2 H at 1.80 to 1.85 Å and 1 Zn at 2.50 Å, where O had 2 H at 0.98 Å and 1 Zn at 2.11 Å, and lies 0.3 Å off the site, and 2 H atoms have moved 0.9 Å away from the defect's site. At a charge of −1, it has 1 Zn at 2.23 Å, 3 H at 2.66 to 3.00 Å and 1 K at 3.11 Å, where O had 3 H at 0.98 to 3.13 Å, 1 Zn at 2.11 Å and 1 K at 2.91 Å, and 2 H atoms have moved 2.4 to 2.7 Å away from the defect's site.", "With the Fermi level at the valence-band top, the formation energy is 4.12 eV at a charge of 0. By these runs that charge is never stable.", "Cl₂, H₂ and O₂ are taken as no richer than at 1000 K and 1 bar, and all else is at 0 K. With the Fermi level less than 2.12 eV above the valence-band top, or less than 0.91 eV below the conduction-band bottom, its energy is below zero, so it would form until it had pushed the Fermi level back.", "Only the nearest neighbours are listed, so longer bonds may be left out. HSE06 often makes so wide a gap too narrow, by a few tenths of an eV or, in the widest, by over 2 eV, so levels may lie further from one edge or both than is given, and one just inside the true gap may be missed. The edges' error also passes into the formation energies of charged states, and of those with a shallow or localised carrier."]}, "run_times": {"this_property": ["Our DFT code, r²SCAN single point (31 atoms, 36 k-points): 9 s on 16 vCPUs (AMD EPYC).", "Our DFT code, HSE06 single point with band energies (31 atoms, 3×3×3 k-mesh, bands at 1 k-point): 2.9 min on 16 vCPUs (AMD EPYC).", "Our DFT code, r²SCAN single point with band energies (31 atoms, 60 k-points, bands at 4 k-points): 11 s on 16 vCPUs (AMD EPYC).", "Our DFT code, r²SCAN DFPT Γ-point phonons, permittivity and Born charges with their ground state (31 atoms, 36 k-points, further k-points of its own for the field's response): 97 s on 16 vCPUs (AMD EPYC).", "pydefect, finite-size charge corrections, 15 runs: 2 to 3 s each on 4 vCPUs, summing to 38 s.", "Our DFT code, r²SCAN single point, 4 runs (93 atoms, 1 k-point): from 19 s to 35 s (spin-polarised) on 4 vCPUs (Intel Xeon), summing to 1.8 min.", "Its runs, timed or not, include those on the perfect crystal, and any on an element, but not those behind its hull of competing phases."]}}